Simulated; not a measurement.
{"formula": "Be0.75Mn0.25Se", "space_group": "F-43m", "property": "random alloy", "of": {"alloy": "Be1-xMnxSe", "x": 0.25}, "method": {"name": "r²SCAN on a special quasirandom cell of 64 atoms, at 0 K and without the entropy of mixing; the gap is HSE06's without spin–orbit coupling, from that cell's highest filled level to its lowest empty one", "program": "The DFT code, and icet 4.0 for the arrangement", "known_error": "In our tests on eight chalcogenides of divalent manganese, HSE06 missed the measured gap by 0.3 eV on average, and was about 1 eV too narrow in the one oxide."}, "notes": ["The gap is that of one small arrangement, whose outermost levels may lie on a few atoms, so it can differ in a larger cell.", "The cell's spins were started in the antiferromagnetic order that was found for MnSe. No other start was tried, so a lower state may exist, and a real alloy's spins may be disordered. The mixing energy is taken from each end member's own lowest state, which for BeSe has no moments.", "Without a U, r²SCAN's gap in a compound with moments on an open d shell can be several times too narrow, or missing.", "r²SCAN can choose the wrong magnetic order for an end member, or give one to a crystal that really has none.", "The distances are means over each shared site's 4 nearest atoms.", "The formation energy is relative to hcp Be, antiferromagnetic δ-Mn (lower in r²SCAN than its usual form) and trigonal Se.", "Our list of phases has no other structure of this formula, so none was compared."], "structure": {"cell": {"a": 5.336}, "sites": [[{"Be": 0.75, "Mn": 0.25}, "4a", 0, 0, 0], ["Se", "4c", 0.25, 0.25, 0.25]], "relaxed_in": "r²SCAN", "starting_structure": "one between the relaxed BeSe and MnSe, both begun in the structure of BeSe, which is a calculated one from the Materials Project"}, "values": {"band_gap_eV": 3.07, "mixing_energy_meV_per_atom": 46.0, "interaction_parameter_eV_per_shared_site": 0.491, "formation_energy_eV_per_atom": -0.893, "net_spin_moment_μB_per_atom": 0.0, "mean_sizes_of_spin_moments_in_atomic_spheres_μB": {"Mn": 4.17}, "density_g_per_cm3": 4.35, "volume_Å3_per_atom": 18.99, "volume_above_vegards_law_percent": 0.2, "mean_nearest_neighbour_distances_Å": {"Be–Se": 2.26, "Mn–Se": 2.48}}, "ground_state": {"method": "r²SCAN", "program": "dft", "energy_above_hull_meV_per_atom": 46}, "notes_on_the_results": {"notes": ["The search for the arrangement kept half of the Mn atoms on the sites of each direction of spin, as a random alloy has them on average.", "The structure is the supercell's average, in BeSe's symmetry, and the atoms lie up to 0.33 Å from its sites. A learned potential took the relaxation's first steps, and DFT finished it.", "The MnSe on the hull lies 40 meV per atom below its usual form, which is in space group Fm-3m (COD 1541251)."]}, "run_times": {"this_property": ["r²SCAN single point, 16 runs: from 3 s (2 atoms, 7×7×7 k-mesh, spin-polarised) to 18 s (8 atoms, 256 k-points, spin-polarised) on 4 vCPUs, summing to 2.1 min.", "r²SCAN single point (64 atoms, 36 k-points, spin-polarised): 7.8 min on 16 vCPUs (Intel Xeon).", "r²SCAN relaxation, 5 runs: from 5 s (2 atoms, 7×7×7 k-mesh, 4 steps) to 14 s (8 atoms, 75 k-points, spin-polarised, 4 steps) on 4 vCPUs, summing to 45 s.", "r²SCAN relaxation (64 atoms, 12 k-points, spin-polarised, 4 steps): 4.1 min on 16 vCPUs (Intel Xeon).", "r²SCAN single point with band energies, 3 runs: from 5 s (2 atoms, 7×7×7 k-mesh, bands at 68 k-points) to 39 s (8 atoms, 256 k-points, bands at 20 k-points, spin-polarised) on 4 vCPUs, summing to 52 s.", "r²SCAN single point with band energies, 3 runs (spin-polarised): from 11 s (8 atoms, 256 k-points, bands at 50 k-points) to 13 min (64 atoms, 36 k-points, bands at 44 k-points) on 16 vCPUs, summing to 16 min.", "The learned potential PET-OMat, first guess at the structure, which DFT may not use (2 atoms): 11 s on 4 vCPUs (AMD EPYC).", "The learned potential PET-OMat, relaxations of the shaken end members, with the choice of their supercell (64 atoms): 17 s on 4 vCPUs (Intel Xeon).", "icet and the learned potential PET-OMat, search for a special quasirandom structure, and its relaxation to start DFT from, 2 runs (64 atoms): 33 to 35 s each on 4 vCPUs (AMD EPYC).", "HSE06 single point with band energies (64 atoms, 4 k-points, bands at 2 k-points, spin-polarised): 13 min on 32 vCPUs (Intel Xeon).", "Together these used 15 vCPU-hours.", "Its runs, timed or not, include those on its pure end members."]}}